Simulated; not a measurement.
{"formula": "Ni2IrZn4", "space_group": "I4/mmm", "property": "a calculation that gave no result", "of": {"calculation": "a search for hops in a learned potential", "settings": {"ion": "Zn", "by": "vacancy"}}, "method": {"name": "a search for hops in a learned potential, for the crystal as relaxed in r²SCAN", "program": "UPET 0.3.1, and the DFT code"}, "structure": {"cell": {"a": 5.613, "c": 6.114}, "sites": [["Ni", "4c", 0, 0.5, 0], ["Ir", "2a", 0, 0, 0], ["Zn", "8f", 0.25, 0.25, 0.25]], "relaxed_in": "r²SCAN", "starting_structure": "a calculated one from the Alexandria database"}, "ground_state": {"method": "r²SCAN", "program": "dft", "energy_above_hull_meV_per_atom": 37, "magnetic_order": "none"}, "notes_on_the_results": {"notes": ["No barrier is given for Zn by vacancies, since the lowest path that was found between Zn's own sites needs a hop of 2.81 Å, while Ir's lie 2.50 Å from them, so that a cycle of jumps through those, which isn't tried, may be lower. So DFT had no sound path to calculate. The search ran in the learned potential PET-MAD, in a supercell of 56 atoms that repeats every 10.0 Å, with the crystal's lattice held. The vacancy and its saddles were then relaxed again in a cell of 224 atoms (15.9 Å), whose energies are given. Energies are counted from the vacancy's lowest form. The lowest hops are one of 2.81 Å along a, with its saddle at 0.90 eV; one of 3.06 Å along c, at 1.05 eV; one of 3.97 Å along ⟨110⟩, at 1.41 eV; one of 4.15 Å along ⟨101⟩, at 1.46 eV. Of 6 candidate hops, 4 were followed to a saddle. As the potential relaxes them, without DFT, the hops that it followed to a saddle cross the crystal in the ab plane at 0.90 eV, which fails a check and may be far off. That figure doesn't count as a value. Every barrier, place, length and energy here, but the perfect crystal's, comes from structures that the learned potential relaxed and DFT didn't. Within one search, any second potential only recalculates the energies, with no atom moved, and its figures aren't given here."]}, "run_times": {"this_calculation": ["The learned potential PET-MAD, relaxations and nudged elastic bands for a vacancy's hops, then single points of the smaller cell in PET-OMat (55 atoms, at least 4 paths, minima and saddles relaxed again with 223 atoms): 2.5 min on 16 vCPUs (AMD EPYC)."]}}